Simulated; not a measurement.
{"formula": "Cs2AgCmI6", "space_group": "Fm-3m", "property": "band gap", "method": {"name": "HSE06, without phonons or spin–orbit coupling, but for the values that name the coupling", "program": "dft", "known_error": "We have no test on such magnets, and in our tests on four magnetic dioxides of actinides HSE06 missed the measured gap by 0.3 eV on average."}, "notes": ["Whether the gap is direct is judged in the zone of the magnetic cell, which is twice as large as the crystal's primitive cell and folds its bands.", "That is with the moments along c, and is only an estimate, since a magnet's band edges may be other states in the two methods.", "The remaining notes are on the crystal's structure and ground state.", "Nearly all the compounds of Cm from which the hull is built are copies of like elements' compounds, so a missing competing phase is likelier than usual.", "r²SCAN+rVV10 can choose the wrong magnetic order, or give one to a crystal that really has none."], "caution": "The crystal's structure or ground state is in some doubt; see the notes after the results.", "structure": {"cell": {"a": 12.055}, "sites": [["Cs", "8c", 0.25, 0.25, 0.25], ["Ag", "4a", 0, 0, 0], ["Cm", "4b", 0.5, 0.5, 0.5], ["I", "24e", 0.2473, 0, 0]], "relaxed_in": "r²SCAN+rVV10", "starting_structure": "a guess, made by putting other elements into another crystal's structure, with its cell estimated from like compounds, by learned potentials and a fit to DFT's volumes"}, "values": {"band_gap_eV": 3.28, "gap_type": "indirect", "least_direct_gap_eV": 3.62, "band_gap_with_spin_orbit_eV": 2.92}, "ground_state": {"method": "r²SCAN+rVV10", "program": "dft", "energy_above_hull_meV_per_atom": 19, "band_gap_eV": 2.45, "band_gap_with_spin_orbit_eV": 2.08, "magnetic_order": "antiferromagnetic"}, "notes_on_the_results": {"notes": ["The gap with spin–orbit coupling is HSE06's, less the 0.36 eV that the coupling takes from the gap in r²SCAN+rVV10 on this structure.", "The remaining notes are on the crystal's structure and ground state.", "The spins lie 8.5 Å or more apart and hardly couple, so they would be paramagnetic at all but the lowest temperatures.", "The ground state's band edges weren't searched for again with spin–orbit coupling, so its gap with that may be too wide."]}, "run_times": {"this_property": ["HSE06 single point with band energies (20 atoms, 8 k-points, bands at 3 k-points, spin-polarised): 5.2 min on 32 vCPUs (Intel Xeon)."]}}